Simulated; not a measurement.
{"formula": "VWMo4", "space_group": "Cmmm", "property": "optical response and colour of a metal", "method": {"name": "r²SCAN", "program": "dft", "known_error": "In our tests on 21 metals, its reflectance near 633 nm missed the measured one by 4 percentage points in the median, but by 19 to 28 in copper, TiN and AuAl₂, and in an earlier test by 38 in VN."}, "notes": ["The spectrum is that of independent particles, without local fields or spin–orbit coupling. The free electrons' damping isn't calculated, but taken as 0.1 eV. The transitions between bands are smeared by 0.1 eV, and their lifetimes, which would smooth peaks and dips, are left out.", "A reflectance is a flat surface's at normal incidence, and the colour is that of its mirror reflection in daylight. They and ε are means over polarisations. The film is free-standing and has that mean ε, and the sunlight is AM1.5G. The sphere is far smaller than the wavelength, and a value for a range is a mean over photon energy.", "The lowest plasmon is taken as the first energy at which ε₁ rises through zero with an ε₂ under 2, or under 5 if that zero is sharp. The strongest peak of energy loss can lie far higher. Over 8 eV ε₁ often grazes zero, so the plasmon can be many eV wide, and another zero could have counted. Its energy hasn't been tested against measurement."], "structure": {"cell": {"a": 4.422, "b": 9.383, "c": 4.418}, "sites": [["V", "2a", 0, 0, 0], ["W", "2c", 0.5, 0, 0.5], ["Mo", "4i", 0, 0.3332, 0], ["Mo", "4j", 0, 0.1659, 0.5]], "relaxed_in": "r²SCAN", "starting_structure": "a calculated one from the Alexandria database"}, "values": {"unscreened_plasma_energy_of_free_electrons_eV": 7.23, "least_unscreened_plasma_energy_over_polarisations_eV": 7.05, "polarisation_of_plasmon_and_onset": "none, as they are those of the mean ε", "lowest_plasmon_eV": 11.07, "interband_onset_eV": null, "reflectance_percent": {"450 nm": 57, "550 nm": 57, "633 nm": 59, "650 nm": 59}, "permittivity_at_633_nm": {"ε1": -0.3, "ε2": 27}, "interband_ε2": {"0.5 eV": 26, "0.75 eV": 22, "1 eV": 31, "1.25 eV": 35, "1.5 eV": 34, "2 eV": 26, "3 eV": 23, "5 eV": 20}, "plasmonic_quality_−ε1/ε2_at_633_nm": 0.01, "colour_CIELAB": {"L*": 80, "a*": 0, "b*": 0, "C*": 1}, "sunlight_absorbed_by_an_opaque_piece_percent": 35, "daylight_through_a_10_nm_film_percent": 16, "width_of_hyperbolic_range_eV": 0.0, "absorption_of_a_small_sphere_in_water_um2_per_um3": {"400 to 700 nm": 9.8, "700 to 1350 nm": 4.0}, "mean_interband_ε2_from_800_to_2500_nm": 29}, "ground_state": {"method": "r²SCAN", "program": "dft", "energy_above_hull_meV_per_atom": 0, "magnetic_order": "none"}, "notes_on_the_results": {"notes": ["The free electrons' plasma energy is 7.23 eV (7.4 along a, 7.1 along b and 7.3 along c). The mean ε₁ first rises through zero at 1.98 eV, but with an ε₂ of 27 that is too damped to count as a plasmon. The lowest zero that is sharp, or has little loss, is the plasmon at 11.07 eV.", "Up to 8 eV, the mean ε₂ of the transitions between bands has a local peak of 35 at 1.3 eV. It is already over 1 at 0.3 eV, the lowest energy that is looked at, so no onset is given. A clear window, in which it stays under 1 just above the plasmon, is looked for only where the plasmon lies under 5 eV.", "At 633 nm, by axis, ε is 0.64 + 27i along a, −1.1 + 28i along b and −0.43 + 26i along c.", "The absorption of a small sphere of it in water has no strong, clear peak between 0.5 and 5 eV, but rises to 21 μm² per μm³ by 5 eV. The sphere's plasmon needs ε₁ near −3.5 and a small ε₂.", "From 2.55 eV to 2.82 eV, ε₁ is negative for one polarisation and positive for another, and that is the widest of several such stretches. But to count as hyperbolic it has to be larger in size than ε₂ in both, and no such range is 0.05 eV wide. Within that stretch it comes nearest at 2.68 eV, where ε is −0.56 + 26i along a, 0.74 + 25i along b and 0.02 + 25i along c."]}, "run_times": {"this_property": ["r²SCAN single point with independent-particle optics (6 atoms, 600 k-points, 59 empty bands): 29 min on 4 vCPUs (AMD EPYC)."]}}